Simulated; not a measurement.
{"formula": "LaRuRhGa2", "space_group": "I-4m2", "property": "electron–phonon coupling and superconductivity", "method": {"name": "Harmonic phonons and their coupling to the electrons by linear response in r²SCAN, without spin–orbit coupling, and then the isotropic Eliashberg equations, with an assumed μ* of 0.13, the conventional value (arXiv:cond-mat/9604124), which we take at the phonons' root mean square energy", "program": "dft", "known_error": "In our tests on 39 superconductors it gave 0.3 to 5.5 times the measured transition temperature, and typically 1.3 times, on 20 its λ was typically 1.5 times the value inferred from experiment, and a few metals that hardly superconduct, or don't, got transitions of up to 12 K."}, "notes": ["The mesh of phonons stands for a supercell 13 Å wide. The electrons' smearing of 0.4 eV, with which the phonons were calculated, can hide a weak charge-density wave. For the sums over the Fermi surface, the phonons and their coupling were interpolated onto a much denser mesh.", "A transition temperature of zero means that none was found down to 0.1 K."], "structure": {"cell": {"a": 4.419, "c": 9.624}, "sites": [["La", "2a", 0, 0, 0], ["Ru", "2c", 0, 0.5, 0.25], ["Rh", "2d", 0, 0.5, 0.75], ["Ga", "4e", 0, 0, 0.3638]], "relaxed_in": "r²SCAN", "starting_structure": "a calculated one from the Alexandria database"}, "values": {"electron_phonon_coupling_lambda": 0.33, "lambda_by_the_element_that_moves": {"La": 0.11, "Ru": 0.07, "Rh": 0.06, "Ga": 0.1}, "three_lowest_branches_share_of_lambda_percent": 45, "most_strongly_coupled_share_of_the_zone_that_gives_half_of_lambda_percent": 32, "superconducting_temperature_K": 0.0, "superconducting_temperature_at_other_mu_star_K": {"0.10": 0.15, "0.16": 0}, "superconducting_temperature_anisotropic_K": 0.0, "sommerfeld_coefficient_with_phonon_enhancement_mJ_per_K2_per_mol_of_formula_units": 6.0, "states_of_both_spins_at_fermi_level_per_eV_per_atom": 0.38, "plasma_energy_eV": 2.5, "root_mean_square_fermi_speed_1e6_m_per_s": 0.34, "coupling_weighted_logarithmic_mean_phonon_energy_meV": 12, "coupling_weighted_root_mean_square_phonon_energy_meV": 15, "lambda_times_mean_square_phonon_energy_meV2": 77, "phonon_energy_below_which_half_of_lambda_lies_meV": 11, "highest_phonon_energy_meV": 33}, "ground_state": {"method": "r²SCAN", "program": "dft", "energy_above_hull_meV_per_atom": 0, "magnetic_order": "none"}, "notes_on_the_results": {"notes": ["With an eighth of the points on the mesh for the Fermi surface, λ comes out 1% lower. The full mesh's density of states is within 3% of the converged one. The phonons' own mesh wasn't refined. At q = (0.5, 0, 0.5) in the reciprocal axes of the cell that is given, where a distortion would double the primitive cell, the phonons are merely interpolated, so an instability there could be missed."]}, "run_times": {"this_property": ["r²SCAN single point, 2 runs (5 atoms): 4 s (5×5×5 k-mesh) and 9 s (972 k-points) on 4 vCPUs (AMD EPYC).", "r²SCAN relaxation (5 atoms, 400 k-points, 3 steps): 9 s on 4 vCPUs (AMD EPYC).", "r²SCAN DFPT electron–phonon coupling with its ground state, Boltzmann resistivity and Eliashberg equations (5 atoms, 432 k-points, 16-point q-mesh, 8,192-point fine k- and q-mesh): 67 min on 16 vCPUs (Intel Xeon).", "Together these used 18 vCPU-hours."]}}